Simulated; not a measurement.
{"film": "organosilicate glass (SiCOH) with CH₂ as a quarter of its bridges", "gas": "CH₃OH", "bond": "Si–C", "reaction": "Si–C + CH₃OH → Si–OCH₃ + H–C", "method": "Plane-wave PAW DFT in VASP 6.6.1, at Γ, in fixed periodic cells with one molecule and no spin. The learned potential PET-MAD, with D3(BJ), proposed paths from each bond's roomiest sides, chose the bonds that DFT repeats, and chose the optimiser's steps. r²SCAN+rVV10 converged every minimum and saddle on its own forces at 400 eV, and relaxed down both sides of each saddle. Vibrations, and the energies that an outcome or a doubt quotes, are also at those settings. The other energies are single points at those structures, at 600 eV and with harder PAW datasets for most non-metals, in r²SCAN+rVV10, r²SCAN, rev-vdW-DF2 and PBE0-D3(BJ), of which the last three may prefer other structures. The top and the products were also tried as a triplet and with opposed spins, in r²SCAN+rVV10.", "cells": "The film is modelled by 5 periodic cells, with no surface, which were chosen from 12 for a low energy and a wide gap. Each was built from chosen groups, with no dangling bond, by Wooten, Winer and Weaire's bond switching on our own rough springs, at a chosen 1.75 g/cm³, so its chemistry is assumed, and a deposited film has more defects. The learned potential PET-MAD-S 1.6 then relaxed each, with or without a brief anneal, and kept whichever of 50 or more local disturbances lowered it, and r²SCAN+rVV10 relaxed it to zero stress. This record uses 3 of them, with their atoms relaxed again in VASP.", "atoms_in_a_cell": {"Si": 32, "C": 16, "O": 48, "H": 32}, "check_against_measurements": "These reactions missed our check against the literature, which is thin, and covers only H₂O and H₂ at Si–O, Ge–O, Si–Si and Si–N. With zero-point energies, r²SCAN+rVV10's lowest energies of reaction were 0.5 to 1.6 eV under four measured enthalpies, in silica, a sodium silicate and amorphous silicon, with one sign right. That mean error of 1.1 eV, or 530% of their size, misses both our first mark of 35% and the looser 0.3 eV that replaced it. Looking afterwards, we found each measured value between our lowest and typical ones, so these quickly made cells' most strained bonds are probably weaker than those that such measurements see. Only two of three measured orders were right, as H₂ came out harder to free from silicon than from its nitride. Two barriers met their mark of 25% on average, which says little: H₂'s release from silicon was 36% too high, and SiO₂'s typical barrier for H₂O matched a value that a model only extrapolates from the growth of cracks.", "known_errors": "In 14 such reactions of small molecules, all four functionals put the top too low against CCSD(T), by 0.16 to 0.23 eV on average (12 to 18%). So their agreement doesn't bound the error, and a rate may be 10³ to 10⁴ times too high at 25 °C, though tunnelling would raise the true one. Their energies of reaction were 0.03 to 0.05 eV off (4 to 8%). At 26 bonds in films, none of them a sulphide or selenide, our second DFT code agreed in r²SCAN+rVV10 to about 0.01 eV (1 to 2%). So did a 2×2×2 mesh, but for In₂O₃ and silicon's Si–Si, where it was 0.05 to 0.08 eV higher (3 to 13%). The search can miss the molecule's lowest pose near a bond, which leaves a barrier too low. The rest is by the learned potential. In a cell twice as wide, tops moved by 0.05 eV on average (3%) and products by 0.08 eV (13%), mostly down. The choice of random bonds leaves a typical value unsure by about 0.2 eV (11% of a top, and 27% of an energy of reaction), and a lowest value depends on these cells' few most strained bonds. In eight cases of silicon's compounds with no metal, a search with twice the effort moved no lowest or median top or energy of reaction by over 0.07 eV (7% of their mean size).", "definitions": "The molecule H–Y splits across one of the film's bonds M–X, to give M–Y and X–H. Here M is Si, X is C, and Y is the molecule's O. Energies over the free gas include the strain of making room in a cell of fixed volume, which a surface would spare, and which can outweigh the bonds' own energies in a dense film or for a large molecule. The molecule reacts alone, inside the film. A second molecule, a surface, a charge or a radical can lower the barrier greatly. Other reactions, as where H goes to an atom that isn't bonded to M, weren't searched, and may be easier or end lower. These products too may lie lower once they have moved further apart. The top is the path's highest saddle, and the barrier counts from the lowest minimum found before it, which is usually the intact molecule near the bond or bound to M. Its way through the film to that minimum isn't included, and may be the slower step. The potential also proposed other forms of the molecule and of the products near the path's two ends, and the ways between those and the path weren't followed. The energy of reaction is that of the products' lowest form found. Where the film relaxed lower once the gas was taken away, energies count from that. Rates are for one bond, by harmonic transition-state theory, with no tunnelling or back reaction. Only the molecule, M, X and X's own H vibrate, none more softly than 60 cm⁻¹. A prefactor goes with the barrier as given, and so holds the zero-point term. The rate at 1 bar is the rate once there times the chance that a molecule is there, in equilibrium with an ideal gas, and free energies have each gas at 1 bar. The film needn't last at these temperatures.", "search": "The cells have 96 such bonds. The potential searched 24 at random, and 24 more whose tops or products were their cell's lowest in a quicker look at the rest. At the random ones it found a saddle at 24. Those counts aren't DFT's.", "summary_eV": {"the lowest top over the free gas": {"r²SCAN+rVV10": 1.23, "r²SCAN": 1.57, "rev-vdW-DF2": 1.28, "PBE0-D3(BJ)": 1.34}, "the barrier at the bond with the lowest top": {"r²SCAN+rVV10": 1.75, "r²SCAN": 1.76, "rev-vdW-DF2": 1.68, "PBE0-D3(BJ)": 1.81}, "the lowest energy of reaction": {"r²SCAN+rVV10": -1.32, "r²SCAN": -1.0, "rev-vdW-DF2": -1.2, "PBE0-D3(BJ)": -1.28}, "a typical top over the free gas": {"r²SCAN+rVV10": 1.79, "r²SCAN": 2.16, "rev-vdW-DF2": 1.8, "PBE0-D3(BJ)": 1.93, "note": "It's over 3 bonds."}, "a typical barrier": {"r²SCAN+rVV10": 2.27, "r²SCAN": 2.31, "rev-vdW-DF2": 2.21, "PBE0-D3(BJ)": 2.37, "note": "It's over 3 bonds."}, "a typical energy of reaction": {"r²SCAN+rVV10": -0.31, "r²SCAN": 0.05, "rev-vdW-DF2": -0.17, "PBE0-D3(BJ)": -0.22, "note": "It's over 3 bonds."}}, "methods_agree_on": {"the sign of the lowest energy of reaction": true, "the sign of a typical energy of reaction": false, "the order of the bonds' tops": true, "the order of their energies of reaction": false}, "bonds": [{"cell": 2, "atoms_M_and_X": [4, 40], "chosen_for": "being typical", "outcome": "The path has one saddle. The barrier counts from another minimum of the molecule's, which lies 0.02 eV under the path's start. The products' lowest form is 0.21 eV under the path's own end.", "over_the_free_gas_and_the_bare_film_eV": {"before the top": {"r²SCAN+rVV10": -0.62, "r²SCAN": -0.29, "rev-vdW-DF2": -0.56, "PBE0-D3(BJ)": -0.57}, "top": {"r²SCAN+rVV10": 1.84, "r²SCAN": 2.2, "rev-vdW-DF2": 1.83, "PBE0-D3(BJ)": 1.96}, "products": {"r²SCAN+rVV10": -0.54, "r²SCAN": -0.22, "rev-vdW-DF2": -0.37, "PBE0-D3(BJ)": -0.52}}, "barrier_eV": {"r²SCAN+rVV10": 2.46, "r²SCAN": 2.49, "rev-vdW-DF2": 2.39, "PBE0-D3(BJ)": 2.53}, "r²SCAN+rVV10": {"zero-point_energies_to_add_eV": {"before the top": 0.04, "top": -0.08, "products": 0.09}, "top's_imaginary_wavenumber_with_the_rest_of_the_film_held_per_cm": 1045, "bare_film": {"M's_neighbours_Å": "O 1.64, O 1.64, C 1.87, C 1.88", "X's_neighbours_Å": "H 1.10, H 1.10, Si 1.85, Si 1.88", "angles_at_X_from_M_degrees": [107, 108, 118], "distances_Å": {"M–X": 1.88}, "Bader_charges": {"M": 3.03, "X": -1.46}, "gap_at_Γ_eV": {"r²SCAN+rVV10": 5.43, "PBE0-D3(BJ)": 7.13}}, "before the top": {"distances_Å": {"M–X": 1.88, "M–Y": 4.1, "Y–H": 0.97, "X–H": 4.66}, "Bader_charges": {"M": 3.03, "X": -1.46, "Y": -1.18, "H": 0.61}, "Y's_neighbours_Å": "H 0.97, C 1.43", "gap_at_Γ_eV": {"r²SCAN+rVV10": 5.01, "PBE0-D3(BJ)": 7.02}}, "top": {"distances_Å": {"M–X": 2.18, "M–Y": 1.86, "Y–H": 1.19, "X–H": 1.36}, "Bader_charges": {"M": 3.06, "X": -1.34, "Y": -1.3, "H": 0.5}, "gap_at_Γ_eV": {"r²SCAN+rVV10": 5.13, "PBE0-D3(BJ)": 6.87}}, "products": {"distances_Å": {"M–X": 3.46, "M–Y": 1.63, "Y–H": 2.23, "X–H": 1.09}, "Bader_charges": {"M": 3.14, "X": -0.81, "Y": -1.39, "H": 0.04}, "Y's_neighbours_Å": "C 1.43, Si 1.63", "gap_at_Γ_eV": {"r²SCAN+rVV10": 5.33, "PBE0-D3(BJ)": 7.14}}, "atoms_about_M_at_the_top_Å": "Si(M) 0.00 0.00 0.00; O -0.41 -1.49 0.56; O 0.82 0.70 1.31; O(Y) -1.18 0.07 -1.43; C 1.37 -0.05 -1.27; H(H) -1.82 0.49 -0.51; C(X) -1.76 1.07 0.72; H -1.39 0.72 1.70; H 1.27 -1.03 -1.77; H 1.12 0.69 -2.04; H -1.60 2.15 0.67; C -1.24 -0.89 -2.49; H -0.72 -1.81 -2.19; H -0.77 -0.46 -3.39; O -3.38 -1.07 0.31; Si -3.50 0.44 0.87; H -2.27 -1.14 -2.72; O -3.90 0.25 2.44; H -3.11 3.54 0.51", "rates": {"25 °C": {"log10_prefactor_per_s": 13.6, "log10_rate_once_there_per_s": -28.0, "log10_rate_at_1_bar_per_s": -28.0, "its_range_over_the_methods": [-32.2, -26.8], "free_energy_of_reaction_eV": 0.09}, "400 °C": {"log10_prefactor_per_s": 12.4, "log10_rate_once_there_per_s": -6.0, "log10_rate_at_1_bar_per_s": -9.2, "its_range_over_the_methods": [-11.9, -9.1], "free_energy_of_reaction_eV": 0.76}, "900 °C": {"log10_prefactor_per_s": 12.1, "log10_rate_once_there_per_s": 1.5, "log10_rate_at_1_bar_per_s": -3.2, "its_range_over_the_methods": [-4.8, -3.2], "free_energy_of_reaction_eV": 1.62}}}}, {"cell": 2, "atoms_M_and_X": [5, 37], "chosen_for": "low products", "outcome": "The path has one saddle.", "over_the_free_gas_and_the_bare_film_eV": {"before the top": {"r²SCAN+rVV10": -0.69, "r²SCAN": -0.36, "rev-vdW-DF2": -0.63, "PBE0-D3(BJ)": -0.66}, "top": {"r²SCAN+rVV10": 1.6, "r²SCAN": 1.96, "rev-vdW-DF2": 1.63, "PBE0-D3(BJ)": 1.7}, "products": {"r²SCAN+rVV10": -1.32, "r²SCAN": -1.0, "rev-vdW-DF2": -1.2, "PBE0-D3(BJ)": -1.28}}, "barrier_eV": {"r²SCAN+rVV10": 2.28, "r²SCAN": 2.32, "rev-vdW-DF2": 2.27, "PBE0-D3(BJ)": 2.37}, "r²SCAN+rVV10": {"zero-point_energies_to_add_eV": {"before the top": 0.04, "top": -0.06, "products": 0.06}, "top's_imaginary_wavenumber_with_the_rest_of_the_film_held_per_cm": 979, "bare_film": {"M's_neighbours_Å": "O 1.62, O 1.64, O 1.64, C 1.84", "X's_neighbours_Å": "H 1.10, H 1.10, Si 1.84, Si 1.90", "angles_at_X_from_M_degrees": [106, 111, 117], "distances_Å": {"M–X": 1.84}, "Bader_charges": {"M": 3.15, "X": -1.39}, "gap_at_Γ_eV": {"r²SCAN+rVV10": 5.43, "PBE0-D3(BJ)": 7.13}}, "before the top": {"distances_Å": {"M–X": 1.84, "M–Y": 3.68, "Y–H": 0.97, "X–H": 3.7}, "Bader_charges": {"M": 3.14, "X": -1.38, "Y": -1.19, "H": 0.63}, "Y's_neighbours_Å": "H 0.97, C 1.43", "gap_at_Γ_eV": {"r²SCAN+rVV10": 5.04, "PBE0-D3(BJ)": 7.03}}, "top": {"distances_Å": {"M–X": 2.25, "M–Y": 1.79, "Y–H": 1.18, "X–H": 1.36}, "Bader_charges": {"M": 3.16, "X": -1.25, "Y": -1.31, "H": 0.5}, "gap_at_Γ_eV": {"r²SCAN+rVV10": 4.94, "PBE0-D3(BJ)": 6.62}}, "products": {"distances_Å": {"M–X": 3.9, "M–Y": 1.61, "Y–H": 2.37, "X–H": 1.09}, "Bader_charges": {"M": 3.25, "X": -0.77, "Y": -1.41, "H": 0.05}, "Y's_neighbours_Å": "C 1.43, Si 1.61", "gap_at_Γ_eV": {"r²SCAN+rVV10": 5.29, "PBE0-D3(BJ)": 7.03}}, "atoms_about_M_at_the_top_Å": "Si(M) 0.00 0.00 0.00; O -0.87 1.30 -0.45; O 1.53 0.65 -0.07; O 0.18 -1.09 -1.25; O(Y) -1.32 -1.01 0.66; H(H) -1.07 -0.29 1.55; C(X) -0.15 0.49 2.19; H 0.62 1.25 2.04; C -2.61 -1.12 0.02; H 0.27 -0.21 2.91; Si -0.44 2.78 -0.95; H -3.04 -0.13 -0.13; H -2.47 -1.60 -0.94; Si -1.53 1.58 2.91; H -3.23 -1.73 0.67; O -1.43 3.03 2.12; H -3.31 -0.01 2.26; C -3.31 1.02 2.65; H -0.17 1.47 4.96", "rates": {"25 °C": {"log10_prefactor_per_s": 13.1, "log10_rate_once_there_per_s": -25.5, "log10_rate_at_1_bar_per_s": -25.5, "its_range_over_the_methods": [-28.6, -25.2], "free_energy_of_reaction_eV": -0.78}, "400 °C": {"log10_prefactor_per_s": 12.0, "log10_rate_once_there_per_s": -5.1, "log10_rate_at_1_bar_per_s": -7.9, "its_range_over_the_methods": [-10.6, -7.9], "free_energy_of_reaction_eV": -0.19}, "900 °C": {"log10_prefactor_per_s": 11.7, "log10_rate_once_there_per_s": 1.9, "log10_rate_at_1_bar_per_s": -2.6, "its_range_over_the_methods": [-4.2, -2.6], "free_energy_of_reaction_eV": 0.54}}}}, {"cell": 2, "atoms_M_and_X": [17, 39], "chosen_for": "being typical", "outcome": "The path has one saddle.", "over_the_free_gas_and_the_bare_film_eV": {"before the top": {"r²SCAN+rVV10": -0.2, "r²SCAN": 0.17, "rev-vdW-DF2": -0.08, "PBE0-D3(BJ)": -0.11}, "top": {"r²SCAN+rVV10": 1.79, "r²SCAN": 2.17, "rev-vdW-DF2": 1.83, "PBE0-D3(BJ)": 1.96}, "products": {"r²SCAN+rVV10": 0.05, "r²SCAN": 0.45, "rev-vdW-DF2": 0.21, "PBE0-D3(BJ)": 0.21}}, "barrier_eV": {"r²SCAN+rVV10": 2.0, "r²SCAN": 2.0, "rev-vdW-DF2": 1.91, "PBE0-D3(BJ)": 2.07}, "r²SCAN+rVV10": {"zero-point_energies_to_add_eV": {"before the top": 0.1, "top": -0.04, "products": 0.11}, "top's_imaginary_wavenumber_with_the_rest_of_the_film_held_per_cm": 859, "bare_film": {"M's_neighbours_Å": "O 1.64, O 1.65, C 1.85, C 1.87", "X's_neighbours_Å": "H 1.10, H 1.10, Si 1.85, Si 1.85", "angles_at_X_from_M_degrees": [109, 109, 110], "distances_Å": {"M–X": 1.85}, "Bader_charges": {"M": 3.03, "X": -1.49}, "gap_at_Γ_eV": {"r²SCAN+rVV10": 5.43, "PBE0-D3(BJ)": 7.13}}, "before the top": {"distances_Å": {"M–X": 1.85, "M–Y": 2.99, "Y–H": 0.97, "X–H": 3.52}, "Bader_charges": {"M": 3.02, "X": -1.49, "Y": -1.19, "H": 0.63}, "Y's_neighbours_Å": "H 0.97, C 1.42", "gap_at_Γ_eV": {"r²SCAN+rVV10": 5.51, "PBE0-D3(BJ)": 7.22}}, "top": {"distances_Å": {"M–X": 2.17, "M–Y": 1.86, "Y–H": 1.34, "X–H": 1.28}, "Bader_charges": {"M": 3.06, "X": -1.32, "Y": -1.27, "H": 0.37}, "gap_at_Γ_eV": {"r²SCAN+rVV10": 5.29, "PBE0-D3(BJ)": 7.1}}, "products": {"distances_Å": {"M–X": 3.4, "M–Y": 1.62, "Y–H": 2.03, "X–H": 1.08}, "Bader_charges": {"M": 3.12, "X": -0.82, "Y": -1.4, "H": 0.06}, "Y's_neighbours_Å": "C 1.42, Si 1.62", "gap_at_Γ_eV": {"r²SCAN+rVV10": 5.46, "PBE0-D3(BJ)": 7.17}}, "atoms_about_M_at_the_top_Å": "Si(M) 0.00 0.00 0.00; O 0.84 1.27 -0.62; O 1.33 -1.07 0.03; H(H) -0.53 0.83 1.49; O(Y) -1.34 1.20 0.49; C -1.08 -1.05 -1.12; C(X) 0.13 -0.03 2.16; H -1.25 -2.03 -0.66; H -2.07 -0.59 -1.28; H 1.20 0.19 2.27; H -2.45 -0.38 1.33; C -2.57 0.66 0.98; Si 0.87 1.55 -2.21; H -0.37 0.52 2.99; Si -0.21 -1.79 2.67; O 0.27 -2.87 1.56; H -3.32 0.67 0.19; H -2.92 1.27 1.81; O -1.77 -2.08 2.93; O 0.64 -1.95 4.02", "rates": {"25 °C": {"log10_prefactor_per_s": 14.5, "log10_rate_once_there_per_s": -19.3, "log10_rate_at_1_bar_per_s": -26.4, "its_range_over_the_methods": [-32.8, -26.4], "free_energy_of_reaction_eV": 0.7}, "400 °C": {"log10_prefactor_per_s": 13.2, "log10_rate_once_there_per_s": -1.7, "log10_rate_at_1_bar_per_s": -9.9, "its_range_over_the_methods": [-12.7, -9.9], "free_energy_of_reaction_eV": 1.39}, "900 °C": {"log10_prefactor_per_s": 12.8, "log10_rate_once_there_per_s": 4.2, "log10_rate_at_1_bar_per_s": -4.0, "its_range_over_the_methods": [-5.6, -4.0], "free_energy_of_reaction_eV": 2.27}}}}, {"cell": 2, "atoms_M_and_X": [29, 44], "chosen_for": "a low top", "outcome": "The path has one saddle.", "over_the_free_gas_and_the_bare_film_eV": {"before the top": {"r²SCAN+rVV10": -0.52, "r²SCAN": -0.18, "rev-vdW-DF2": -0.39, "PBE0-D3(BJ)": -0.47}, "top": {"r²SCAN+rVV10": 1.23, "r²SCAN": 1.57, "rev-vdW-DF2": 1.28, "PBE0-D3(BJ)": 1.34}, "products": {"r²SCAN+rVV10": -0.92, "r²SCAN": -0.58, "rev-vdW-DF2": -0.71, "PBE0-D3(BJ)": -0.79}}, "barrier_eV": {"r²SCAN+rVV10": 1.75, "r²SCAN": 1.76, "rev-vdW-DF2": 1.68, "PBE0-D3(BJ)": 1.81}, "r²SCAN+rVV10": {"zero-point_energies_to_add_eV": {"before the top": 0.07, "top": -0.08, "products": 0.08}, "top's_imaginary_wavenumber_with_the_rest_of_the_film_held_per_cm": 1076, "bare_film": {"M's_neighbours_Å": "O 1.61, O 1.63, O 1.63, C 1.86", "X's_neighbours_Å": "H 1.10, H 1.10, Si 1.86, Si 1.87", "angles_at_X_from_M_degrees": [110, 110, 112], "distances_Å": {"M–X": 1.86}, "Bader_charges": {"M": 3.14, "X": -1.5}, "gap_at_Γ_eV": {"r²SCAN+rVV10": 5.43, "PBE0-D3(BJ)": 7.13}}, "before the top": {"distances_Å": {"M–X": 1.86, "M–Y": 2.8, "Y–H": 0.97, "X–H": 3.21}, "Bader_charges": {"M": 3.14, "X": -1.52, "Y": -1.2, "H": 0.63}, "Y's_neighbours_Å": "H 0.97, C 1.43", "gap_at_Γ_eV": {"r²SCAN+rVV10": 4.98, "PBE0-D3(BJ)": 6.97}}, "top": {"distances_Å": {"M–X": 2.32, "M–Y": 1.76, "Y–H": 1.14, "X–H": 1.44}, "Bader_charges": {"M": 3.18, "X": -1.32, "Y": -1.33, "H": 0.54}, "gap_at_Γ_eV": {"r²SCAN+rVV10": 5.24, "PBE0-D3(BJ)": 6.94}}, "products": {"distances_Å": {"M–X": 3.5, "M–Y": 1.61, "Y–H": 2.25, "X–H": 1.08}, "Bader_charges": {"M": 3.26, "X": -0.69, "Y": -1.41, "H": 0.04}, "Y's_neighbours_Å": "C 1.42, Si 1.61", "gap_at_Γ_eV": {"r²SCAN+rVV10": 5.45, "PBE0-D3(BJ)": 7.17}}, "atoms_about_M_at_the_top_Å": "Si(M) 0.00 0.00 0.00; O 0.66 -0.66 -1.34; O -1.37 0.70 -0.58; O -0.69 -1.25 0.84; O(Y) 0.75 1.58 0.22; H(H) 1.52 1.00 0.81; C(X) 1.80 -0.27 1.43; H 1.28 -0.73 2.27; C 0.76 2.72 -0.69; Si 1.24 -2.16 -1.61; H 0.86 2.37 -1.72; H 2.47 0.46 1.94; H -0.16 3.28 -0.55; Si 3.01 -1.36 0.61; O 2.37 -2.42 -0.45; H 1.63 3.33 -0.42; O 3.98 -0.40 -0.28; O 3.92 -2.17 1.70", "rates": {"25 °C": {"log10_prefactor_per_s": 14.6, "log10_rate_once_there_per_s": -15.0, "log10_rate_at_1_bar_per_s": -15.8, "its_range_over_the_methods": [-21.5, -15.8], "free_energy_of_reaction_eV": -0.33}, "400 °C": {"log10_prefactor_per_s": 13.3, "log10_rate_once_there_per_s": 0.2, "log10_rate_at_1_bar_per_s": -4.6, "its_range_over_the_methods": [-7.1, -4.6], "free_energy_of_reaction_eV": 0.31}, "900 °C": {"log10_prefactor_per_s": 13.0, "log10_rate_once_there_per_s": 5.4, "log10_rate_at_1_bar_per_s": -0.5, "its_range_over_the_methods": [-2.0, -0.5], "free_energy_of_reaction_eV": 1.12}}}}, {"cell": 3, "atoms_M_and_X": [10, 42], "chosen_for": "a low top", "outcome": "The path has one saddle.", "over_the_free_gas_and_the_bare_film_eV": {"before the top": {"r²SCAN+rVV10": -0.48, "r²SCAN": -0.15, "rev-vdW-DF2": -0.39, "PBE0-D3(BJ)": -0.43}, "top": {"r²SCAN+rVV10": 1.43, "r²SCAN": 1.77, "rev-vdW-DF2": 1.43, "PBE0-D3(BJ)": 1.6}, "products": {"r²SCAN+rVV10": -0.86, "r²SCAN": -0.52, "rev-vdW-DF2": -0.78, "PBE0-D3(BJ)": -0.68}}, "barrier_eV": {"r²SCAN+rVV10": 1.92, "r²SCAN": 1.93, "rev-vdW-DF2": 1.82, "PBE0-D3(BJ)": 2.03}, "r²SCAN+rVV10": {"zero-point_energies_to_add_eV": {"before the top": 0.07, "top": -0.08, "products": 0.07}, "top's_imaginary_wavenumber_with_the_rest_of_the_film_held_per_cm": 1038, "bare_film": {"M's_neighbours_Å": "O 1.63, O 1.63, O 1.64, C 1.86", "X's_neighbours_Å": "H 1.10, H 1.10, Si 1.86, Si 1.86", "angles_at_X_from_M_degrees": [108, 111, 114], "distances_Å": {"M–X": 1.86}, "Bader_charges": {"M": 3.15, "X": -1.45}, "gap_at_Γ_eV": {"r²SCAN+rVV10": 5.35, "PBE0-D3(BJ)": 7.01}}, "before the top": {"distances_Å": {"M–X": 1.85, "M–Y": 3.52, "Y–H": 0.97, "X–H": 3.91}, "Bader_charges": {"M": 3.15, "X": -1.51, "Y": -1.21, "H": 0.64}, "Y's_neighbours_Å": "H 0.97, C 1.43", "gap_at_Γ_eV": {"r²SCAN+rVV10": 5.29, "PBE0-D3(BJ)": 7.07}}, "top": {"distances_Å": {"M–X": 2.31, "M–Y": 1.84, "Y–H": 1.2, "X–H": 1.37}, "Bader_charges": {"M": 3.18, "X": -1.28, "Y": -1.3, "H": 0.47}, "gap_at_Γ_eV": {"r²SCAN+rVV10": 5.14, "PBE0-D3(BJ)": 6.85}}, "products": {"distances_Å": {"M–X": 3.44, "M–Y": 1.62, "Y–H": 2.28, "X–H": 1.08}, "Bader_charges": {"M": 3.26, "X": -0.78, "Y": -1.39, "H": 0.02}, "Y's_neighbours_Å": "C 1.42, Si 1.62", "gap_at_Γ_eV": {"r²SCAN+rVV10": 5.39, "PBE0-D3(BJ)": 7.07}}, "atoms_about_M_at_the_top_Å": "Si(M) 0.00 0.00 0.00; O -0.22 1.45 -0.71; O -0.17 -1.02 -1.28; O 1.55 -0.38 0.43; O(Y) -0.32 0.68 1.68; H(H) -1.23 -0.06 1.45; C(X) -1.99 -0.93 0.71; H -2.58 -0.51 -0.13; C 0.45 0.34 2.84; H 0.61 -0.74 2.91; H -2.64 -0.73 1.59; H 1.42 0.84 2.79; H 1.31 2.83 1.09; Si -1.89 -2.76 0.51; H -0.39 3.26 1.22; O -0.61 -3.42 1.26; O -1.76 -3.11 -1.08; H -0.10 0.71 3.71; H -2.77 2.04 2.62; O -3.20 -3.51 1.08", "rates": {"25 °C": {"log10_prefactor_per_s": 14.8, "log10_rate_once_there_per_s": -17.6, "log10_rate_at_1_bar_per_s": -19.0, "its_range_over_the_methods": [-24.8, -18.9], "free_energy_of_reaction_eV": -0.28}, "400 °C": {"log10_prefactor_per_s": 13.5, "log10_rate_once_there_per_s": -0.9, "log10_rate_at_1_bar_per_s": -6.1, "its_range_over_the_methods": [-8.6, -6.0], "free_energy_of_reaction_eV": 0.35}, "900 °C": {"log10_prefactor_per_s": 13.1, "log10_rate_once_there_per_s": 4.9, "log10_rate_at_1_bar_per_s": -1.4, "its_range_over_the_methods": [-2.9, -1.4], "free_energy_of_reaction_eV": 1.14}}}}, {"cell": 3, "atoms_M_and_X": [31, 38], "chosen_for": "being typical", "outcome": "The path has one saddle. The barrier counts from another minimum of the molecule's, which lies 0.16 eV under the path's start.", "over_the_free_gas_and_the_bare_film_eV": {"before the top": {"r²SCAN+rVV10": -0.62, "r²SCAN": -0.34, "rev-vdW-DF2": -0.62, "PBE0-D3(BJ)": -0.63}, "top": {"r²SCAN+rVV10": 1.73, "r²SCAN": 2.1, "rev-vdW-DF2": 1.73, "PBE0-D3(BJ)": 1.87}, "products": {"r²SCAN+rVV10": -0.45, "r²SCAN": -0.09, "rev-vdW-DF2": -0.35, "PBE0-D3(BJ)": -0.35}}, "barrier_eV": {"r²SCAN+rVV10": 2.35, "r²SCAN": 2.44, "rev-vdW-DF2": 2.35, "PBE0-D3(BJ)": 2.5}, "r²SCAN+rVV10": {"zero-point_energies_to_add_eV": {"before the top": 0.04, "top": -0.08, "products": 0.06}, "top's_imaginary_wavenumber_with_the_rest_of_the_film_held_per_cm": 958, "bare_film": {"M's_neighbours_Å": "O 1.63, O 1.64, C 1.86, C 1.87", "X's_neighbours_Å": "H 1.10, H 1.10, Si 1.85, Si 1.86", "angles_at_X_from_M_degrees": [108, 110, 118], "distances_Å": {"M–X": 1.86}, "Bader_charges": {"M": 3.04, "X": -1.41}, "gap_at_Γ_eV": {"r²SCAN+rVV10": 5.35, "PBE0-D3(BJ)": 7.01}}, "before the top": {"distances_Å": {"M–X": 1.85, "M–Y": 4.4, "Y–H": 0.97, "X–H": 4.04}, "Bader_charges": {"M": 3.04, "X": -1.45, "Y": -1.18, "H": 0.62}, "Y's_neighbours_Å": "H 0.97, C 1.43", "gap_at_Γ_eV": {"r²SCAN+rVV10": 5.34, "PBE0-D3(BJ)": 7.07}}, "top": {"distances_Å": {"M–X": 2.3, "M–Y": 1.9, "Y–H": 1.27, "X–H": 1.31}, "Bader_charges": {"M": 3.06, "X": -1.22, "Y": -1.29, "H": 0.39}, "gap_at_Γ_eV": {"r²SCAN+rVV10": 4.87, "PBE0-D3(BJ)": 6.55}}, "products": {"distances_Å": {"M–X": 3.59, "M–Y": 1.64, "Y–H": 2.37, "X–H": 1.09}, "Bader_charges": {"M": 3.14, "X": -0.75, "Y": -1.4, "H": 0.01}, "Y's_neighbours_Å": "C 1.43, Si 1.64", "gap_at_Γ_eV": {"r²SCAN+rVV10": 5.36, "PBE0-D3(BJ)": 7.03}}, "atoms_about_M_at_the_top_Å": "Si(M) 0.00 0.00 0.00; O 0.40 0.36 1.54; O -1.47 -0.72 0.34; H(H) 1.38 -1.04 -0.59; C -0.48 1.28 -1.26; O(Y) 1.80 0.16 -0.60; C(X) 0.73 -2.15 -0.36; H 0.31 2.05 -1.21; H -1.43 1.74 -0.97; H -0.26 -2.43 -0.71; C 2.93 0.22 0.28; H 1.04 -0.95 -2.72; H 2.83 -0.47 1.12; H 1.41 -2.53 -1.15; H 3.05 1.24 0.67; Si 1.19 -3.09 1.17; O 1.67 -2.19 2.46; H 3.83 -0.03 -0.30; H 2.71 1.02 -2.58; O -0.14 -3.87 1.68; C 2.63 -4.19 0.72; H 2.46 -4.54 -0.31", "rates": {"25 °C": {"log10_prefactor_per_s": 13.2, "log10_rate_once_there_per_s": -26.5, "log10_rate_at_1_bar_per_s": -26.5, "its_range_over_the_methods": [-30.6, -26.5], "free_energy_of_reaction_eV": 0.12}, "400 °C": {"log10_prefactor_per_s": 12.0, "log10_rate_once_there_per_s": -5.6, "log10_rate_at_1_bar_per_s": -8.6, "its_range_over_the_methods": [-11.3, -8.5], "free_energy_of_reaction_eV": 0.75}, "900 °C": {"log10_prefactor_per_s": 11.7, "log10_rate_once_there_per_s": 1.6, "log10_rate_at_1_bar_per_s": -2.9, "its_range_over_the_methods": [-4.5, -2.9], "free_energy_of_reaction_eV": 1.55}}}}], "run_times": ["r²SCAN+rVV10 relaxation of the film alone, in VASP, 3 runs (128 atoms): 240 to 320 s each on 16 vCPUs (AMD EPYC, Intel Xeon).", "a search for the reaction's paths with the learned potential PET-MAD and D3(BJ), 3 runs (134 atoms): 4,244 to 6,698 s each on 8 vCPUs (AMD EPYC).", "r²SCAN+rVV10 search for the saddle and its two sides, in VASP, with the learned potential PET-MAD choosing the steps, 6 runs (134 atoms): 2,496 to 7,735 s each on 16 vCPUs (AMD EPYC, Intel Xeon).", "r²SCAN+rVV10 relaxation of the products, in VASP, with the learned potential PET-MAD choosing the steps, 6 runs (134 atoms): 240 to 800 s each on 16 vCPUs (AMD EPYC, Intel Xeon).", "single points in r²SCAN+rVV10, then rev-vdW-DF2, then r²SCAN, then PBE0-D3(BJ), in VASP, 21 runs (6 to 134 atoms): 226 to 2,398 s each on 16 vCPUs (AMD EPYC, Intel Xeon).", "r²SCAN+rVV10 vibrations of the reacting atoms, by finite differences, in VASP, 24 runs (128 to 134 atoms): 1,022 to 5,667 s each on 16 vCPUs (AMD EPYC, Intel Xeon).", "r²SCAN+rVV10 single points with no spin, opposed spins and as a triplet, in VASP, 12 runs (134 atoms): 492 to 1,958 s each on 16 vCPUs (AMD EPYC, Intel Xeon).", "r²SCAN+rVV10 relaxation of the film once the gas is taken out, in VASP, with the learned potential PET-MAD choosing the steps, 6 runs (128 atoms): 305 to 555 s each on 16 vCPUs (AMD EPYC, Intel Xeon).", "r²SCAN+rVV10 relaxation and vibrations of the free gas, in VASP (6 atoms): 964 s on 16 vCPUs (AMD EPYC)."]}